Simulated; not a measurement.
{"formula": "Ag2ZnSiTe4", "space_group": "I-4", "property": "band gap under pressure", "method": {"name": "r²SCAN+rVV10, from cells of slightly less and more volume with the shape and atoms relaxed, at 0 K", "program": "dft", "known_error": "In our tests of r²SCAN on nine mostly stiff crystals without moments, the gap's dE/d ln V was on average 1.0 eV from the measured one and its dE/dP 7 meV per GPa, though a soft crystal's error per GPa can be many times that."}, "notes": ["The slopes leave out spin–orbit coupling, which can change them.", "The remaining notes are on the crystal's structure and ground state.", "r²SCAN+rVV10 puts Cu's and Ag's filled d levels too high, so such a compound's gap is typically 0.6 to 1.1 eV too narrow, and can close.", "With spin–orbit coupling a gap in r²SCAN+rVV10 is usually too narrow, so it needn't be nearer the real one than the gap without."], "structure": {"cell": {"a": 6.303, "c": 11.82}, "sites": [["Ag", "2a", 0, 0, 0], ["Ag", "2c", 0, 0.5, 0.25], ["Zn", "2b", 0, 0, 0.5], ["Si", "2d", 0, 0.5, 0.75], ["Te", "8g", 0.2242, 0.2593, 0.627]], "relaxed_in": "r²SCAN+rVV10", "starting_structure": "a calculated one, made by putting other elements into a structure from the Materials Project or the Crystallography Open Database and relaxing it with the learned potential PET-OMat"}, "values": {"gap_slope_with_pressure_meV_per_GPa": 60.9, "gap_slope_with_log_volume_eV": -3.05, "least_direct_gap_slope_with_log_volume_eV": -3.05, "hydrostatic_bulk_modulus_GPa": 50.1}, "ground_state": {"method": "r²SCAN+rVV10", "program": "dft", "energy_above_hull_meV_per_atom": 1, "band_gap_eV": 1.1, "band_gap_with_spin_orbit_eV": 0.92, "magnetic_order": "none"}, "notes_on_the_results": {"notes": ["With 2% less and more volume (steps of 0.02 in ln V), and the shape and atoms relaxed, the pressure changes by +1.05 and −0.95 GPa, which is a bulk modulus of 50.1 GPa. Each 1% of volume changes a by 0.30% and c by 0.39%.", "The r²SCAN+rVV10 gap changes by +61 meV when squeezed and by −61 meV when stretched, so dE/d ln V is −3.05 eV and dE/dP is 60.9 meV per GPa.", "The gap stays direct, so the least direct gap has nearly the same slope."]}, "run_times": {"this_property": ["r²SCAN+rVV10 relaxation in a fixed cell, 7 runs (8 atoms, 200 k-points): from 13 s (1 step) to 69 s (3 steps) on 16 vCPUs, summing to 4.1 min.", "r²SCAN+rVV10 single point with band energies, 3 runs (8 atoms, 36 k-points, bands at 37 k-points): 21 to 33 s each on 4 vCPUs, summing to 86 s.", "Together these used 71 vCPU-minutes."]}}